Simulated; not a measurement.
{"material": "amorphous SiO₂/largely crystalline HfO₂ with an oxide layer of 50% B and 50% Pa, at 3.6×10¹⁴ cations/cm²", "family": "thinner and thicker dipole layers between amorphous silica and largely crystalline hafnia", "design": {"dopant": "Pa", "codopant": "B", "share": 50, "cations": 4}, "added_cations_1e14_per_cm2": {"B": 1.81, "Pa": 1.81}, "method": "Learned potentials made this structure. NEP89 quenched the two films, and PET-MAD relaxed them, and then, with every mass set to 25 u, melted the middle of the stack at 5000 K, held it at 3200 K for 4.5 ps, cooled it to 1400 K in 9 ps and then to 100 K, and relaxed it. r²SCAN at 500 eV (PAW, Γ point, dipole correction) then relaxed it for up to 12 steps, towards 0.12 eV/Å. Atoms tagged 0 stayed where the potentials put them, and those tagged 2 moved as one body. The undoped stacks' and crystalline oxides' values were calculated beforehand in the DFT code, with the same PAW files. A threshold shift is the vacuum step of a blank, which is the same stack with a layer of HfO₂, less this stack's. The blank's layer has as many cations as this one. What HSE06 adds to the blank is taken from a blank with eight. No cell was tested for whether bonds still join the silica to the hafnia.", "check_against_measurements": "At this dose the method failed its check. With La, Al and Y, mean shifts from the blank were 0.165 V off, where predicting no shift gives 0.166, though the three came out in the measured order. From the stack with no layer, which wasn't the check's zero, they were 0.05 V off. The measured values were interpolated or scaled from other doses, and the other elements and quantities are unchecked at this one. No measured shift was compared for B. No measured shift was compared for Pa.", "limits": "There is no silicon channel, gate metal or fixed charge, and the layer was put at the interface by hand. The potentials have no explicit long-range electrostatics. PET-MAD's energies favour large dipoles more than r²SCAN's do, so it probably exaggerates differences between layers. The slab's free faces can set its gap. The melt's height is fixed by an assumed volume for each oxide, which the added thickness mostly repeats.", "note": "This is one small glass. Its step scatters from glass to glass by 0.6 to 1.2 V, depending on the layer, so only the mean of many is a prediction. A state's shares are as the DFT code divides it among the atoms, and another division would give other shares.", "zero_of_the_shifts": "The blank only adds HfO₂ to HfO₂, which should shift nothing, yet its vacuum step lies 0.21 ± 0.05 V from that of the stack with no layer, for an unknown cause. So the zero of these shifts is unsure by about that much, and those from the blank were mostly more negative than the measured ones.", "threshold_shift_of_all_cells_V": {"mean": -0.231, "standard_error": 0.065, "cells": 126, "mean_from_the_stack_with_no_layer": -0.014}, "r2SCAN": {"vacuum_step_hafnia_less_silica_eV": -1.617, "slab_gap_eV": 3.119, "highest_filled_state_shares": {"Si": 0.01, "O": 0.91, "Hf": 0.02, "Pa": 0.05, "B": 0.0}, "lowest_empty_state_shares": {"Si": 0.0, "O": 0.1, "Hf": 0.01, "Pa": 0.89, "B": 0.0}, "threshold_shift_V": -0.095, "largest_force_left_eV_per_angstrom": 0.087, "dopants": {"B": {"effective_coordination_number": 2.99, "oxygen_bond_angstrom": 1.376, "share_of_its_oxygens_on_Si": 0.33, "share_of_its_oxygens_on_Hf": 0.5}, "Pa": {"effective_coordination_number": 5.51, "oxygen_bond_angstrom": 2.197, "share_of_its_oxygens_on_Si": 0.18, "share_of_its_oxygens_on_Hf": 0.82}}, "Si_O_Si_bridges": 41, "oxygens_on_one_Si": 14, "O_O_bonds": 0}, "structure_from_the_learned_potentials": {"cell_angstrom": [10.5, 10.5, 28.0], "elements": "Si O Si O O O O Si Si Si O Si Si O O O O O Si O O O Si Si O O Si O O Si Si O Si O O O O O Si O O Si O O O O O Si Si O O O O Si Si O O O O O O Si Si O O O O Si O Si O O O Hf Hf O Hf Hf O Hf Hf O O O O O O O O O Hf Hf Hf O O O O O O O Hf Hf Hf Hf O O O O Hf O O O Hf O O Hf O O O O O Hf O O O O O Hf O O O O Hf O Hf Hf Hf Hf O O O O O Hf O Pa O O O O O O B B Pa O", "tags": "111110010000110110011101010101100001001110000101001011000001110010111011222111211211211111222111121211121212111112122212112122121112111112111221111111111111", "positions_angstrom": [[6.132, 5.979, 9.463], [3.943, 7.64, 14.268], [1.813, 4.212, 10.545], [3.175, 0.487, 11.972], [7.279, 0.244, 9.891], [4.228, 0.771, 5.981], [3.615, 0.023, 8.336], [0.572, 6.739, 10.036], [8.544, 1.323, 6.097], [1.654, 8.799, 6.602], [7.317, 7.693, 6.078], [6.32, 3.353, 6.133], [7.222, 5.438, 12.268], [7.488, 2.994, 9.938], [10.498, 6.438, 8.522], [6.965, 6.132, 10.836], [8.33, 4.179, 12.157], [3.289, 8.769, 6.432], [4.272, 9.977, 6.951], [8.029, 9.373, 12.1], [0.498, 3.753, 13.434], [8.078, 6.524, 13.163], [1.027, 1.058, 5.813], [5.989, 2.95, 9.259], [3.034, 5.487, 7.998], [5.535, 4.495, 9.284], [7.544, 6.204, 6.721], [9.987, 2.502, 10.823], [8.376, 9.32, 7.962], [4.532, 1.397, 11.727], [8.446, 2.819, 11.24], [3.107, 3.1, 7.107], [0.102, 6.146, 6.943], [7.594, 2.522, 5.549], [7.888, 10.376, 5.681], [7.961, 1.537, 12.094], [9.104, 5.886, 6.414], [1.35, 9.315, 8.143], [0.299, 1.09, 10.704], [9.82, 0.116, 9.848], [2.067, 3.04, 11.584], [2.081, 4.222, 7.643], [1.308, 1.248, 7.418], [0.946, 4.78, 6.635], [2.177, 1.953, 5.034], [3.858, 3.453, 19.809], [8.712, 1.345, 7.742], [7.25, 0.162, 11.546], [7.343, 9.203, 6.682], [6.665, 4.953, 6.141], [4.393, 2.543, 12.901], [1.139, 9.95, 5.554], [4.96, 2.094, 10.246], [3.323, 6.229, 9.425], [8.544, 0.18, 8.866], [5.803, 9.532, 7.073], [6.145, 2.661, 7.612], [0.892, 7.412, 6.293], [7.179, 6.339, 8.3], [0.413, 7.885, 16.439], [1.481, 3.678, 9.04], [9.424, 1.651, 16.51], [2.012, 0.276, 8.53], [4.918, 3.121, 5.296], [0.64, 5.31, 10.847], [10.025, 1.533, 5.452], [1.694, 0.997, 9.896], [1.751, 0.71, 16.005], [4.796, 6.918, 9.435], [3.613, 2.255, 5.807], [2.121, 7.262, 9.795], [2.089, 1.469, 14.632], [2.014, 9.629, 21.117], [9.02, 7.958, 22.247], [0.28, 5.521, 20.639], [9.296, 2.717, 15.308], [9.066, 2.503, 20.036], [9.343, 8.038, 12.756], [9.029, 4.532, 21.144], [3.281, 4.901, 16.86], [5.36, 7.702, 18.471], [7.27, 6.713, 22.375], [5.421, 1.245, 17.901], [7.367, 1.322, 19.916], [5.518, 1.565, 21.821], [0.396, 6.09, 18.661], [2.461, 1.388, 17.301], [6.634, 9.578, 14.719], [1.013, 4.681, 15.875], [5.078, 9.297, 16.764], [3.761, 0.23, 21.654], [7.262, 0.229, 21.666], [5.517, 7.966, 22.24], [9.021, 5.177, 16.78], [3.615, 0.96, 19.777], [2.435, 9.72, 16.099], [4.059, 5.94, 18.629], [3.772, 9.152, 22.957], [8.224, 0.653, 16.817], [9.02, 1.562, 21.837], [5.484, 3.713, 14.529], [0.167, 4.335, 17.635], [3.791, 0.096, 17.958], [3.78, 5.524, 20.637], [7.319, 6.389, 18.714], [2.019, 1.566, 21.819], [0.289, 6.607, 13.78], [2.009, 7.059, 20.44], [5.578, 8.086, 15.217], [2.134, 3.86, 18.046], [9.541, 2.588, 17.855], [6.892, 8.977, 18.811], [2.02, 2.674, 20.059], [5.53, 4.538, 21.134], [1.949, 9.256, 13.135], [0.259, 0.228, 21.664], [5.51, 7.058, 20.435], [3.77, 6.711, 22.378], [0.176, 0.665, 16.271], [0.266, 9.148, 22.966], [5.911, 6.747, 16.676], [6.428, 0.454, 16.196], [7.259, 9.15, 22.966], [5.885, 4.92, 12.936], [2.029, 4.536, 21.136], [0.27, 6.707, 22.384], [7.141, 3.813, 19.126], [7.285, 5.522, 20.637], [0.245, 3.714, 19.664], [0.736, 0.444, 12.127], [5.176, 4.129, 16.692], [5.519, 9.63, 21.105], [2.386, 3.061, 13.551], [0.073, 8.849, 18.832], [6.993, 4.998, 17.163], [8.654, 8.165, 18.683], [5.619, 2.538, 19.908], [2.016, 7.961, 22.246], [3.212, 5.066, 10.554], [3.486, 8.696, 18.708], [0.254, 1.281, 19.916], [9.023, 7.054, 20.439], [9.014, 9.625, 21.12], [1.599, 7.758, 18.373], [8.592, 8.166, 16.666], [9.685, 4.718, 14.555], [6.029, 1.911, 15.037], [5.699, 0.29, 11.984], [10.23, 7.708, 11.009], [9.757, 8.8, 14.614], [3.478, 4.275, 14.783], [7.208, 4.628, 15.173], [9.7, 8.332, 15.906], [2.0, 10.412, 12.406], [1.888, 7.865, 14.75], [2.625, 6.822, 16.638]]}, "structure_after_r2SCAN": {"cell_angstrom": [10.5, 10.5, 28.0], "elements": "Si O Si O O O O Si Si Si O Si Si O O O O O Si O O O Si Si O O Si O O Si Si O Si O O O O O Si O O Si O O O O O Si Si O O O O Si Si O O O O O O Si Si O O O O Si O Si O O O Hf Hf O Hf Hf O Hf Hf O O O O O O O O O Hf Hf Hf O O O O O O O Hf Hf Hf Hf O O O O Hf O O O Hf O O Hf O O O O O Hf O O O O O Hf O O O O Hf O Hf Hf Hf Hf O O O O O Hf O Pa O O O O O O B B Pa O", "tags": "111110010000110110011101010101100001001110000101001011000001110010111011222111211211211111222111121211121212111112122212112122121112111112111221111111111111", "positions_angstrom": [[6.134, 5.994, 9.462], [4.08, 7.589, 14.08], [1.817, 4.219, 10.522], [3.19, 0.53, 11.911], [7.277, 0.281, 9.87], [4.228, 0.771, 5.981], [3.615, 0.023, 8.336], [0.588, 6.749, 10.017], [8.544, 1.323, 6.097], [1.654, 8.799, 6.602], [7.317, 7.693, 6.078], [6.32, 3.353, 6.133], [7.264, 5.494, 12.256], [7.523, 3.032, 9.903], [10.498, 6.438, 8.522], [6.981, 6.172, 10.828], [8.358, 4.22, 12.129], [3.289, 8.769, 6.432], [4.272, 9.977, 6.951], [8.112, 9.429, 12.034], [0.646, 3.818, 13.322], [8.126, 6.581, 13.152], [1.027, 1.058, 5.813], [6.017, 2.964, 9.24], [3.034, 5.487, 7.998], [5.548, 4.504, 9.308], [7.544, 6.204, 6.721], [9.996, 2.503, 10.846], [8.376, 9.32, 7.962], [4.579, 1.368, 11.648], [8.451, 2.846, 11.212], [3.107, 3.1, 7.107], [0.102, 6.146, 6.943], [7.594, 2.522, 5.549], [7.888, 10.376, 5.681], [7.904, 1.598, 12.084], [9.104, 5.886, 6.414], [1.35, 9.315, 8.143], [0.305, 1.092, 10.699], [9.816, 0.123, 9.854], [2.115, 3.007, 11.501], [2.081, 4.222, 7.643], [1.308, 1.248, 7.418], [0.946, 4.78, 6.635], [2.177, 1.953, 5.034], [4.056, 3.354, 19.585], [8.712, 1.345, 7.742], [7.266, 0.187, 11.517], [7.343, 9.203, 6.682], [6.665, 4.953, 6.141], [4.497, 2.544, 12.795], [1.139, 9.95, 5.554], [5.004, 2.067, 10.189], [3.332, 6.238, 9.417], [8.544, 0.18, 8.866], [5.803, 9.532, 7.073], [6.145, 2.661, 7.612], [0.892, 7.412, 6.293], [7.179, 6.339, 8.3], [0.634, 7.898, 16.304], [1.468, 3.682, 9.029], [9.636, 1.579, 16.341], [2.012, 0.276, 8.53], [4.918, 3.121, 5.296], [0.65, 5.321, 10.831], [10.025, 1.533, 5.452], [1.691, 1.005, 9.886], [1.948, 0.633, 15.883], [4.8, 6.93, 9.432], [3.613, 2.255, 5.807], [2.134, 7.274, 9.788], [2.216, 1.429, 14.515], [2.216, 9.51, 20.91], [9.222, 7.838, 22.04], [0.482, 5.402, 20.431], [9.642, 2.679, 15.167], [9.276, 2.39, 19.843], [9.407, 8.102, 12.716], [9.231, 4.412, 20.937], [3.465, 4.855, 16.68], [5.573, 7.594, 18.26], [7.472, 6.594, 22.168], [5.648, 1.108, 17.695], [7.576, 1.224, 19.717], [5.72, 1.446, 21.614], [0.596, 5.997, 18.459], [2.688, 1.305, 17.162], [6.868, 9.393, 14.514], [1.161, 4.756, 15.7], [5.293, 9.15, 16.551], [3.963, 0.111, 21.447], [7.464, 0.11, 21.458], [5.719, 7.847, 22.033], [9.197, 5.108, 16.611], [3.865, 0.857, 19.572], [2.647, 9.653, 15.918], [4.271, 5.838, 18.426], [3.974, 9.033, 22.75], [8.399, 0.611, 16.541], [9.222, 1.442, 21.63], [5.625, 3.594, 14.425], [0.357, 4.256, 17.433], [4.016, -0.027, 17.752], [3.982, 5.405, 20.43], [7.519, 6.293, 18.514], [2.221, 1.446, 21.612], [0.365, 6.654, 13.665], [2.211, 6.94, 20.233], [5.762, 7.926, 14.984], [2.317, 3.771, 17.816], [9.7, 2.502, 17.694], [7.089, 8.881, 18.649], [2.233, 2.563, 19.846], [5.732, 4.419, 20.927], [2.047, 9.235, 13.039], [0.461, 0.108, 21.457], [5.712, 6.939, 20.227], [3.972, 6.592, 22.17], [0.384, 0.569, 16.203], [0.468, 9.028, 22.758], [6.115, 6.61, 16.456], [6.617, 0.296, 15.952], [7.461, 9.031, 22.758], [5.932, 5.017, 12.971], [2.231, 4.416, 20.928], [0.472, 6.588, 22.177], [7.295, 3.711, 18.876], [7.487, 5.403, 20.43], [0.454, 3.606, 19.457], [0.759, 0.427, 12.113], [5.346, 4.022, 16.505], [5.721, 9.511, 20.898], [2.498, 3.03, 13.445], [0.281, 8.76, 18.706], [7.183, 4.863, 17.005], [8.858, 8.085, 18.531], [5.792, 2.372, 19.668], [2.218, 7.842, 22.038], [3.21, 5.08, 10.55], [3.706, 8.598, 18.536], [0.454, 1.17, 19.713], [9.225, 6.935, 20.232], [9.216, 9.506, 20.912], [1.803, 7.685, 18.204], [8.806, 8.131, 16.522], [9.787, 4.716, 14.408], [6.113, 1.741, 14.826], [5.707, 0.233, 11.94], [10.238, 7.734, 10.96], [9.97, 8.879, 14.522], [3.613, 4.222, 14.655], [7.439, 4.373, 15.025], [9.92, 8.355, 15.79], [2.041, 10.415, 12.35], [2.041, 7.786, 14.583], [2.841, 6.786, 16.467]]}, "run_times": ["melt and quench of 2 cells with the learned potential PET-MAD, 64 runs (156 atoms): 2,902 to 4,770 s each on 4 vCPUs (AMD EPYC).", "r²SCAN relaxation, 127 runs (156 atoms): 248 to 3,036 s each on 16 vCPUs (AMD EPYC, Intel Xeon).", "HSE06 single point, 4 runs (156 atoms): 382 to 562 s each on 16 vCPUs (AMD EPYC)."]}